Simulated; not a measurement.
{"formula": "Fe2Mo3O8", "space_group": "P6_3mc", "property": "relaxed structure and ground state", "method": {"name": "HSEsol", "program": "dft", "in_general": "The crystal is relaxed with density functional theory in a plane-wave PAW code, using HSEsol, a hybrid of PBEsol with a quarter of exact exchange at short range, with spin. DFT starts from a learned potential's guess (PET-MAD or PET-OMat) where that lies near the starting structure, and from the starting structure too where the guess goes far. A few collinear magnetic orders are tried wherever a moment survives, and the relaxation keeps the starting symmetry unless such an order lowers it. All this is at 0 K, for perfectly ordered crystals, without zero-point energy, spin–orbit coupling, a Hubbard U or long-range dispersion forces. Here r²SCAN relaxes each crystal first and searches its magnetic orders. HSEsol then relaxes it again on a coarser k-mesh, and its energy is corrected to the usual mesh by the change that r²SCAN shows between the two. In HSE06, where we tested it, that leaves an error of about 2 meV per atom in an insulator, and up to 20 in a metal. Where both functionals give a crystal no moments and a gap of over 0.15 eV, and r²SCAN shows that the coarser mesh displaces its structure, that is corrected in the same way.", "caveats": ["HSEsol keeps HSE06's screening length, which HSE06's authors chose partly by its agreement with 13 solids' measured band gaps, and this crystal may have been among them."]}, "caution": "Some of these results are doubtful; see the notes after them.", "structure": {"cell": {"a": 5.704, "c": 10.017}, "sites": [["Fe", "2b", "1/3", "2/3", 0], ["Fe", "2b", "1/3", "2/3", 0.4406], ["Mo", "6c", 0.1451, 0.8549, 0.703], ["O", "2a", 0, 0, 0.0638], ["O", "2b", "1/3", "2/3", 0.8054], ["O", "6c", 0.1664, 0.8336, 0.3179], ["O", "6c", 0.4883, 0.5117, 0.5909]], "relaxed_in": "HSEsol", "starting_structure": "a measured one from the Crystallography Open Database", "before_relaxation": {"space_group": "P6_3mc", "cell": {"a": 5.781, "c": 10.06}, "sites": [["Fe", "2b", "1/3", "2/3", 0], ["Fe", "2b", "1/3", "2/3", 0.4384], ["Mo", "6c", 0.146, 0.854, 0.7004], ["O", "2a", 0, 0, 0.0581], ["O", "2b", "1/3", "2/3", 0.8018], ["O", "6c", 0.1665, 0.8335, 0.3152], ["O", "6c", 0.4872, 0.5128, 0.5859]]}}, "values": {"volume_Å3_per_atom": 10.85, "density_g_per_cm3": 6.21, "formation_energy_eV_per_atom": -1.917, "band_gap_eV": 1.86, "least_direct_gap_eV": 1.88, "magnetic_order": "antiferromagnetic", "net_spin_moment_μB_per_formula_unit": 0.0, "largest_atomic_spin_moment_μB": 3.43}, "measured": ["Measured at an unlisted temperature: a = 5.781 Å and c = 10.060 Å (Kanazawa and Sasaki, Acta Crystallographica C, 1986; COD 9007714). The relaxed volume is 3.1% smaller. In the measured cell, the relaxed fractional coordinates put every atom within 0.04 Å of its measured place."], "notes_on_the_results": {"notes": ["Relaxed Fe₂Mo₃O₈: space group P6_3mc, 26 atoms in the primitive cell, 10.85 Å³ per atom, 6.21 g/cm³", "Neighbours: Fe1 has 4 O (1 at 1.95 and 3 at 1.98 Å) [FeO₄ tetrahedron, angles 101 to 117°]. Fe2 has 6 O (3 at 2.06 and 3 at 2.15 Å) [FeO₆ octahedron, angles 76 to 98°]. Mo has 6 O at 1.93 to 2.12 Å and 2 Mo at 2.48 Å [MoO₆ octahedron, angles 78 to 101°]. O1 has 3 Mo at 2.00 Å. O2 has 1 Fe at 1.95 Å and 3 Mo at 2.12 Å. O3 has 2 Mo at 1.93 Å and 1 Fe at 2.06 Å. O4 has 2 Fe at 1.98 and 2.15 Å and 2 Mo at 2.05 Å. The shortest Fe–Mo distance is 3.22 Å and Fe–Fe 3.35 Å.", "DFT ends in this structure both from the starting structure and from a learned potential's guess. Those two relaxations were in r²SCAN, from whose result HSEsol went on.", "Formation energy: −1.917 eV per atom, from ferromagnetic bcc Fe (space group Im-3m), bcc Mo (space group Im-3m) and O₂ molecules.", "Magnetism: antiferromagnetic, with no net moment. Spins are opposed in all of the Fe1–Fe2 pairs at 3.35 Å and in none at 4.41 Å. The spins form alternating (100) layers, 1.6 to 3.3 Å apart. The moments within atomic spheres, whose radii are about 0.4 of each atom's shortest bond and so grow with it, are Fe1 ±3.29, Fe2 ±3.43, O2 ±0.04 μB. r²SCAN searched the magnetic orders from 21 collinear starts, and its best with opposed spins was then relaxed in HSEsol, as were parallel spins. In HSEsol it lies 10.5 meV per Fe below them.", "This order shifts atoms by up to 0.05 Å, which is averaged out in the structure above. Before that averaging, Fe2 has 6 O at 2.04 to 2.16 Å; Fe1 has 4 O (1 at 1.95, 2 at 1.97 and 1 at 2.01 Å).", "r²SCAN had relaxed the crystal to 11.01 Å³ per atom.", "The first relaxation, in r²SCAN, ended with no gap, so HSEsol was also started from the starting structure. That start ended within 4 meV per atom of the first, which is too near to rank them on these k-meshes. The first one's result is given.", "Band gap (HSEsol): 1.86 eV, indirect, from a point near k = (0.25, 0, 0.25) to L. The least direct gap is 1.88 eV, at Γ. On this structure r²SCAN's gap is 0.30 eV, and its least direct gap is 0.35 eV. Here k is in the reciprocal axes of the conventional cell."]}, "run_times": {"this_calculation": ["r²SCAN single point, 22 runs (26 atoms, spin-polarised): from 43 s to 5.4 min (both of those: 75 k-points, light settings) on 4 vCPUs, summing to 33 min.", "r²SCAN single point, 6 runs (spin-polarised): from 70 s (26 atoms, 384 k-points) to 7.8 min (26 atoms, 405 k-points) on 16 vCPUs, summing to 17 min.", "r²SCAN relaxation, 4 runs (26 atoms, spin-polarised): from 1.7 min (196 k-points, 5 steps) to 7.7 min (144 k-points, 9 steps) on 16 vCPUs (AMD EPYC), summing to 16 min.", "r²SCAN relaxation, with its SCF unconverged (26 atoms, 75 k-points, spin-polarised, 1 step): 2.0 min on 16 vCPUs (AMD EPYC).", "r²SCAN single point, 10 runs (26 atoms, light settings): from 13 s (75 k-points) to 61 s (48 k-points, spin-polarised) on 4 vCPUs, summing to 5.5 min.", "r²SCAN single point, 47 runs (spin-polarised): from 10 s (26 atoms, 108 k-points, light settings) to 4.1 min (26 atoms, 128 k-points) on 16 vCPUs, summing to 51 min.", "r²SCAN relaxation, 20 runs (spin-polarised): from 32 s (52 atoms, 45 k-points, 2 steps) to 5.3 min (52 atoms, 45 k-points, 12 steps) on 16 vCPUs, summing to 34 min.", "r²SCAN+U single point (26 atoms, 48 k-points, spin-polarised): 5.5 min on 4 vCPUs (AMD EPYC).", "r²SCAN+U single point, 4 runs (26 atoms, 48 k-points, spin-polarised): 3.6 to 7.5 min each on 16 vCPUs (AMD EPYC), summing to 22 min.", "r²SCAN+U search for the lowest filling of the orbitals, 2 runs (26 atoms, 18 k-points, spin-polarised, light settings): 81 s to 17 min each on 4 vCPUs (AMD EPYC).", "r²SCAN+U single point, 10 runs (26 atoms): from 11 s (32 k-points, light settings) to 74 s (48 k-points, spin-polarised) on 4 vCPUs (AMD EPYC), summing to 7.8 min.", "r²SCAN+U single point, 8 runs (spin-polarised): from 12 s (26 atoms, 32 k-points, light settings) to 3.0 min (26 atoms, 196 k-points) on 16 vCPUs, summing to 9.3 min.", "r²SCAN+U single point, with its SCF unconverged, 2 runs (26 atoms, 48 k-points, spin-polarised): 6.8 to 11 min each on 4 vCPUs.", "HSEsol single point, 8 runs (spin-polarised): from 4.2 min (26 atoms, 48 k-points) to 40 min (52 atoms, 12 k-points) on 32 vCPUs (AMD EPYC), summing to 2.9 h.", "PBEsol+U single point, 9 runs (spin-polarised): from 12 s (26 atoms, 12 k-points) to 74 s (26 atoms, 18 k-points) on 4 vCPUs (AMD EPYC), summing to 4.6 min.", "PBEsol+U search for the lowest filling of the orbitals, 3 runs (26 atoms, spin-polarised, light settings): from 2.2 min (12 k-points) to 10 min (18 k-points) on 4 vCPUs (AMD EPYC), summing to 19 min.", "PBEsol+U search for the lowest filling of the orbitals (52 atoms, 4 k-points, spin-polarised, light settings): 19 min on 16 vCPUs (Intel Xeon).", "HSEsol relaxation, 4 runs (spin-polarised): from 80 min (26 atoms, 75 k-points, 7 steps) to 7.3 h (26 atoms, 48 k-points, 11 steps) on 32 vCPUs (AMD EPYC), summing to 13 h.", "PBEsol+U single point (26 atoms, 18 k-points, spin-polarised): 32 s on 4 vCPUs (AMD EPYC).", "HSEsol relaxation, with its SCF unconverged (26 atoms, 48 k-points, spin-polarised, 8 steps): 6.6 h on 32 vCPUs (AMD EPYC).", "r²SCAN single point with band energies, 3 runs (26 atoms, 320 k-points, spin-polarised): from 5.2 min (bands at 26 k-points) to 7.2 min (bands at 114 k-points) on 16 vCPUs (Intel Xeon), summing to 18 min.", "HSEsol single point with band energies (26 atoms, 32 k-points, bands at 1 k-point, spin-polarised): 34 min on 16 vCPUs (Intel Xeon).", "Together these used 780 vCPU-hours."]}}